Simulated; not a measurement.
{"formula": "Pd6Ag5As", "space_group": "Immm", "property": "relaxed structure and formation energy", "method": {"name": "r²SCAN", "program": "dft", "known_error": "On alloys and other crystals with few anions or none in our tests, it missed measured formation enthalpies by 0.05 eV per atom and volumes by 1.5% on average. Its competing phases and elements may have used any of our builds. Put on one zero, their energies agreed within 0.13 meV per atom in nine of ten, but about one magnetic run in fifty ended in another state."}, "notes": ["A learned potential took the relaxation's first steps, and DFT finished it. No distortion of lower symmetry was looked for, except any that an order of spins or orbitals brings, so the crystal may be unstable against one.", "The hull is built from a list of measured and predicted phases of these elements, in the same method. Most of those were relaxed by a learned potential and then loosely by DFT, which in a few left the potential's cell as it was.", "In our tests the cohesive energies of 22 transition metals missed by 0.4 eV per atom on average, and a compound carries its elements' errors in proportion.", "The states at the Fermi level are averaged over about 0.1 eV.", "A label such as Pd1 counts that element's sites, in the structure's order.", "The formation energy is relative to fcc Pd (ferromagnetic in r²SCAN, unlike the real metal; the moments lower that metal by about 10 meV per Pd atom), fcc Ag and black As (not its usual form).", "Our list of phases has no other structure of this formula, so none was compared."], "values": {"formation_energy_eV_per_atom": -0.174, "energy_above_hull_meV_per_atom": 1, "cohesive_energy_eV_per_atom": 3.66, "band_gap_eV": 0.0, "states_at_fermi_level_per_eV_per_atom": 0.27, "unenhanced_sommerfeld_coefficient_mJ_per_K2_per_mol_of_atoms": 0.63, "density_g_per_cm3": 10.86, "volume_Å3_per_atom": 15.97, "magnetic_order": "none", "dimensions_of_bonding": 3, "is_polar": false, "nearest_neighbours_Å": {"Pd–As": 2.49, "Pd–Ag": 2.72}, "neighbours": {"Pd1": "2 As at 2.61 Å, 6 Ag (2 at 2.83, 2 at 2.87 and 2 at 2.99 Å) and 5 Pd (1 at 2.90 and 4 at 2.91 Å)", "Pd2": "1 As at 2.49 Å, 7 Ag at 2.72 to 2.92 Å and 2 Pd at 2.91 Å", "Ag1": "8 Pd (4 at 2.75 and 4 at 2.99 Å) and 4 Ag at 2.91 Å [cuboctahedron]", "Ag2": "8 Pd (2 at 2.83, 2 at 2.88 and 4 at 2.92 Å) and 4 Ag (2 at 2.87 and 2 at 2.91 Å) [cuboctahedron]", "Ag3": "8 Pd (6 at 2.72 and 2 at 2.87 Å) and 2 Ag at 2.87 Å", "As": "8 Pd (4 at 2.49 and 4 at 2.61 Å) [AsPd₈ cube]"}, "lowest_mixture_of_other_formulas": [{"formula": "PdAg3", "space_group": "P4/mmm", "share_of_atoms": 0.467, "formation_energy_eV_per_atom": -0.075, "structure_is_by_analogy": true}, {"formula": "Pd5AgAs", "space_group": "P4/mmm", "share_of_atoms": 0.467, "formation_energy_eV_per_atom": -0.247, "structure_is_by_analogy": true}, {"formula": "Pd3As", "space_group": "I-4", "share_of_atoms": 0.067, "formation_energy_eV_per_atom": -0.368, "structure_is_from": "the Materials Project"}], "energy_above_that_mixture_meV_per_atom": 1}, "structure": {"cell": {"a": 4.336, "b": 7.01, "c": 12.606}, "sites": [["Pd", "4g", 0, 0.2933, 0], ["Pd", "8l", 0, 0.2219, 0.3462], ["Ag", "2b", 0, 0.5, 0.5], ["Ag", "4i", 0, 0, 0.1542], ["Ag", "4j", 0.5, 0, 0.3038], ["As", "2c", 0.5, 0.5, 0]], "relaxed_in": "r²SCAN", "before_relaxation": {"source": "a guess, made by putting other elements into a known structure and scaling its cell", "space_group": "Immm", "cell": {"a": 4.38, "b": 7.084, "c": 12.693}, "sites": [["Pd", "4g", 0, 0.2937, 0], ["Pd", "8l", 0, 0.2218, 0.3473], ["Ag", "2b", 0, 0.5, 0.5], ["Ag", "4i", 0, 0, 0.1541], ["Ag", "4j", 0.5, 0, 0.3035], ["As", "2c", 0.5, 0.5, 0]]}}, "notes_on_the_results": {"notes": ["No lower state came from starting with parallel spins."]}, "run_times": {"relaxation_and_ground_state": ["The learned potential PET-MAD, first guess at the structure, which DFT may not use (12 atoms): 13 s on 4 vCPUs (AMD EPYC).", "r²SCAN single point, 4 runs (12 atoms): from 14 s (192 k-points, light settings) to 27 s (192 k-points, spin-polarised, light settings) on 4 vCPUs, summing to 72 s.", "r²SCAN single point (12 atoms, 480 k-points): 7 s on 16 vCPUs (AMD EPYC).", "r²SCAN relaxation, 2 runs (12 atoms): 29 s (192 k-points, 5 steps) and 34 s (480 k-points, 6 steps) on 16 vCPUs (Intel Xeon).", "r²SCAN single point with band energies (12 atoms, 240 k-points, bands at 193 k-points): 29 s on 16 vCPUs (Intel Xeon).", "Together these used 32 vCPU-minutes."]}}